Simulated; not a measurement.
{"formula": "PbHf(AsO4)2", "space_group": "C2/m", "property": "refractive index and optical absorption", "method": {"name": "r²SCAN by independent particles, moved to HSE06's gap, without excitons, local fields, phonons or spin–orbit coupling", "program": "dft", "known_error": "In our tests on 54 crystals with direct gaps over 1.2 eV, it missed the refractive index measured below the gap by 3% on average, while Abbe numbers were about a quarter too high, and absorption near the edge was often only half the measured."}, "notes": ["If p, d or f levels of Pb form a band edge, spin–orbit coupling mixes them, which can brighten a weak or forbidden transition, though not one that parity forbids, and can shrink the spread between polarisations.", "The onsets share the error of HSE06's gap. In our tests on 56 compounds of Tl, Pb or Bi, HSE06 without spin–orbit coupling missed the measured gap by 0.5 eV on average, and was usually too wide.", "Coordinates of k are in the reciprocal axes of the conventional cell.", "The remaining notes are on the crystal's structure and ground state.", "The gap in r²SCAN is typically 20 to 30% too narrow, by our tests.", "With spin–orbit coupling a gap in r²SCAN is usually too narrow, so it needn't be nearer the real one than the gap without."], "caution": "Some of these results are doubtful; see the notes after them.", "values": {"refractive_index_at_long_wavelengths": 1.85, "electronic_permittivity": 3.44, "refractive_index_at_589_nm": 1.89, "refractive_index_at_589_nm_by_polarisation": {"along b": 1.85, "nearly perpendicular to the bc plane": 1.89, "at 7° from c": 1.92}, "birefringence_at_long_wavelengths": 0.074, "birefringence_at_589_nm": 0.077, "abbe_number": 38, "onset_of_direct_absorption_at_1_per_μm_eV": 5.61, "onset_above_band_gap_eV": 0.29, "onset_of_direct_absorption_at_10_per_μm_eV": 5.86, "direct_absorption_at_589_nm_per_μm": 0, "efficiency_of_an_ideal_solar_cell_0.5_μm_thick_by_direct_absorption_percent": 0.0}, "structure": {"cell": {"a": 8.506, "b": 5.596, "c": 7.599, "beta": 91.73}, "sites": [["Pb", "2a", 0, 0, 0], ["Hf", "2c", 0, 0, 0.5], ["As", "4i", 0.3637, 0, 0.7274], ["O", "4i", 0.2342, 0, 0.5564], ["O", "4i", 0.2933, 0, 0.9277], ["O", "8j", 0.0224, 0.2519, 0.2986]], "relaxed_in": "r²SCAN", "starting_structure": "a calculated one, made by putting other elements into a structure from the Materials Project or the Crystallography Open Database and relaxing it with the learned potential PET-OMat"}, "ground_state": {"method": "r²SCAN", "program": "dft", "energy_above_hull_meV_per_atom": 8, "magnetic_order": "none"}, "notes_on_the_results": {"notes": ["Every transition is moved up by 1.03 eV, which makes the least direct gap 5.53 eV, as in HSE06. The band gap in HSE06 is 5.32 eV, and without phonons nothing is absorbed between the two.", "The transition across r²SCAN's least direct gap, at the zone-boundary point k = (1, 0, −0.5), is weak: its Kane energy 2|p|²/m is 0.31 eV, as a mean over polarisations. The first transition at that point whose mean Kane energy is 1 eV or more lies 1.39 eV higher.", "Some polarisation reaches 1 per μm at 5.58 eV, and at 5.80 eV all of them do, a spread of 0.23 eV. The first polarisation lies along b and the last perpendicular to the ab plane, 90° apart.", "Up to 13 eV, the mean ε₂, smoothed by 0.1 eV, has peaks of 2.1 at 6.1 eV, 5.7 at 7.7 eV and 3.2 at 10.9 eV.", "Spin–orbit coupling, which is left out, narrows the least direct gap by 0.48 eV, and may move the onsets by as much."]}, "run_times": {"this_property": ["HSE06 single point with band energies (12 atoms, 36 k-points, bands at 5 k-points): 14 s on 16 vCPUs (Intel Xeon).", "r²SCAN single point with independent-particle optics (12 atoms, 96 k-points, 48-point k-mesh for the optics, 103 bands, k·p interpolation between the k-points): 60 s on 4 vCPUs (Intel Xeon).", "r²SCAN single point with independent-particle optics (12 atoms, 96 k-points, 1 k-point for the optics, 29 empty bands): 26 s on 4 vCPUs (Intel Xeon).", "Together these used 9.5 vCPU-minutes."]}}